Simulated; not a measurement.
{"title": "HF breaking the Si–O back bond of (*O)₃Si(OH), on amorphous SiO₂ with 1.4 free OH per nm², at site 2", "sort": "cleavage of a back bond", "process": "chemical etching, by neutral molecules or atoms in a vacuum, with no ions, light or solvent", "equation": "(*O)₃Si(OH) + HF(g) → (*O)₂SiF(OH) + *OH", "notation": "A star marks an atom that is bound to the rest of the solid, a dot a dangling bond, and (g) one molecule or atom in the gas.", "surface": "amorphous SiO₂ with 1.4 free OH per nm². The values are those of this slab's site 2 alone, and a glass's other sites can differ widely, even with the same formula.", "molecules": ["HF, hydrogen fluoride"], "series": [{"series": "A molecule breaks one of a surface atom's bonds (the proton's relay: none; the surface: amorphous SiO₂ with 1.4 free OH per nm²; the site: 2; the bond: to *O (a back bond); the atom's end groups: (OH); the atom's bonds to the solid: 3)", "what_changes": "the etchant", "here": "HF"}, {"series": "A molecule breaks one of a surface atom's bonds (the etchant: HF; the surface: amorphous SiO₂ with 1.4 free OH per nm²; the site: 2; the bond: to *O (a back bond); the atom's end groups: (OH); the atom's bonds to the solid: 3)", "what_changes": "the proton's relay", "here": "none"}, {"series": "A molecule breaks one of a surface atom's bonds (the etchant: HF; the proton's relay: none; the surface: amorphous SiO₂ with 1.4 free OH per nm²; the site: 2; the bond: to *O (a back bond); the atom's bonds to the solid: 3)", "what_changes": "the atom's end groups", "here": "(OH)"}, {"series": "A molecule breaks one of a surface atom's bonds (the etchant: HF; the proton's relay: none; the atom's end groups: (OH); the atom's bonds to the solid: 3; the kind of bond: one to the solid)", "what_changes": "the surface and its site, and where an atom has unlike bonds the one that breaks", "here": "amorphous SiO₂ with 1.4 free OH per nm²; site 2; (*O)₃Si(OH); bond to *O (a back bond)"}], "method": {"slab": "The slab was cut from a glass that the learned potential PET-MAD-S 1.6 quenched from the melt, and that r²SCAN+rVV10 relaxed to zero stress. Its lower part is held, and the cut bonds there are capped with H or OH. That potential chose which silanols to condense, and annealed the top, and r²SCAN+rVV10 then chose among several forms. For this record DFT relaxed all but the 34 held atoms of the slab's 95 (Si₂₉H₈O₅₈), in a periodic cell of 12.05 by 12.04 Å at 91° (1.45 nm²) that is 25 Å high. The cell's sides and the held atoms' places were set beforehand, with our DFT code, another plane-wave PAW code.", "dft": "Plane-wave PAW DFT in VASP 6.6.1, with a cutoff of 500 eV, the Γ point alone, Gaussian smearing of 0.01 eV and a dipole correction. Each gas is one molecule in a box, at the same cutoff. The PAW datasets are VASP's F_GW_new, H_GW, O_GW_new and Si, whose projectors are applied in real space on slabs. Structures were converged on r²SCAN+rVV10's own forces, to 0.03 eV/Å unless a doubt says otherwise, by our optimiser, in which a learned potential only chooses the next point. Each energy is then a single point from a fresh start, with its total moment held at a whole number. Where a closed shell on a slab had orbitals that polarise easily, or a narrow gap, a start with opposed moments was tried too, and a triplet if that won, if the gap was narrow or, in r²SCAN+rVV10, if one atom had filled and empty levels close together. A molecule with a small gap was tried at other total moments. Other methods began from r²SCAN+rVV10's moments, and on a slab kept an open shell's total. The lowest state is given, and that search can miss a lower one. The values in HSE06-D3(BJ), rev-vdW-DF2 and RPBE are such single points on r²SCAN+rVV10's structures, and not those methods' own minima or saddles. RPBE has no dispersion term, so can put a state that dispersion binds, as it does a large adsorbed molecule, far too high. Short launches in RPBE start each run, seed its spins, and print the charges of r²SCAN+rVV10's orbitals, which they then hold still. Their energies and forces, of which VASP can warn, aren't used. HSE06's exact exchange is on VASP's coarser grid (PRECFOCK = Fast), which by an estimate puts about 1% of such cases off by 0.02 to 0.05 eV, or over 10% of a small value.", "search": "Paths were searched with the potential PET-MAD (PET-MAD-S 1.6, learned from r²SCAN without spin), with D3(BJ) added. From 3 choices of reacting atoms it relaxed 179 poses with the bonds half made, tried to climb from 26 of them to saddles, and drove the bonds from 16 other starts, and found 37 paths, repeats included. 6 of the lowest paths were then tried in DFT. The record gives one that runs downhill from the gas if there is one, and otherwise the lowest, preferring those without side reactions. Each saddle has a negative curvature in DFT, and was followed down on both sides. A lower path, or another reaction altogether, may exist. Any barrier between the gas and the path's start wasn't searched for in DFT. Beside those counts, a second search from 40 new starts, with another learned potential, offered DFT two further paths. The path that is given came from it. The lowest product was also sought by a second search, from new starts. Adsorbed forms were then sought again, by 114 relaxations on PET-MAD, this time also keeping those in which a proton passes to a base. DFT relaxed none of the new forms.", "clusters": "A value “on a cluster” is the slab's in HSE06-D3(BJ), plus the named method's less HSE06-D3(BJ)'s on H15FO10Si6, which is cut from each structure around the reacting atoms, with H on its 13 cut bonds. A gas is its own cluster. Those runs are PySCF's, all-electron and scalar-relativistic (X2C), with density fitting and no counterpoise correction. The functionals are in x2c-TZVPPall with added diffuse functions, and the VV10 and rVV10 terms are evaluated on densities that were converged without them. Whatever the cluster leaves out, such as most of a molecule's binding by dispersion, stays the hybrid's. As a test of the cut, the change from r²SCAN+rVV10 to HSE06-D3(BJ) in the barrier differs by 0.02 eV between cluster and slab, or 2% of that value. In six steps of deposition, ωB97M-V's values on a cluster lay a mean 0.07 eV (6%) from its values on the whole slab in our DFT code, mostly binding more, and 0.19 eV (25%) for one adsorption.", "zero_point_terms": "They are harmonic, from the vibrations of 9 atoms at and around the reacting bonds, with all the others held. DFT's are from central differences of 0.03 Å, which soften the turning of an X–H, so that a free H₂'s or HF's reads up to about 200i cm⁻¹. "}, "known_errors": ["Where 17 saddles from the same search were set against experiments, mostly for small molecules on silicon and metals, r²SCAN+rVV10's energy from the gas was off by 0.38 eV on average (70% of their mean size), and too low in 16. Against seven measured activation energies of eliminations from silanes, halodisilanes and germanes in the gas, r²SCAN+rVV10 with zero-point terms was off by 0.18 eV on average (8%), and missed our mark on the changes between like reactions (0.28 eV off, or about 100% of their mean size). On those molecules ωB97M-V (7%) and CCSD(T) (5%) met our marks. The highest step of one atom's removal didn't predict the measured activation energies of eight whole etches of Si and SiO₂, and missed our mark. Three of those, all by halogens or their atoms, had a stage for which no path to a stable product was found, and the other five were off by 0.8 eV on average (about 80%). These checks, and any counts of repeated searches, are from calculations in our DFT code, another code. The quickest 26 of 28 steps that were searched afresh in both codes had the same sort of outcome, though in one a search found only a part of the path. Their r²SCAN+rVV10 barriers and other energies differed by a mean 0.018 eV (under 2%), and by at most 0.05 eV but for two reaction energies (0.13 and 0.28 eV), whose searches probably found different products. The other 2 weren't compared.", "In a random 44 steps with a whole barrier, a harder search from another seed moved that by a mean 0.04 eV (3%), and lowered no highest saddle by over 0.05 eV, but in two it found only a barrier 0.3 or 0.5 eV (5 or 48%) higher. Of eight with a partial or stray path, it lowered one by 1.05 eV (75% of those barriers' mean). Of 11 with no barrier, it gave a saddle in one. ", "Energies are electronic ones, extrapolated to no smearing, with no zero-point, thermal or entropy terms and no spin–orbit coupling. They hold for this slab and coverage, and the slab's size wasn't varied for this case.", "A lower adsorbed form may still lie nearby. "], "doubts": ["This is one patch of 1.5 nm² of one glass, whose sites differ from each other and from other patches'. It has strained small rings, and hollows about 5 Å deep. Its two silanols are a vicinal pair, with no hydrogen bond. One top Si is strongly flattened, and may be unusually reactive."], "reacting_bonds": {"mechanism_searched": "The reacting Si atom gains F, and the O atom from which it parts gains H.", "site_and_mechanism": "directly", "bonds_to_form": ["Si72–F96", "O60–H97"], "bonds_to_break": ["F96–H97", "Si72–O60"]}, "outcome": "Two saddles were found on the path.", "values": [{"quantity": "barrier", "definition": "The energy of saddle 1 less that of the adsorbed complex. It's the path's largest rise from a minimum to a later saddle. The path itself starts 0.33 eV above the latter, and no barrier between those two was calculated.", "eV": {"r²SCAN+rVV10": 1.06, "HSE06-D3(BJ)": 1.23, "rev-vdW-DF2": 1.09, "RPBE": 1.28, "ωB97M-V on a cluster": 1.18}}, {"quantity": "saddle's energy from the gas", "definition": "The energy of saddle 1 less that of the reactants apart. It's negative where the saddle lies below the gas's level.", "eV": {"r²SCAN+rVV10": 0.41, "HSE06-D3(BJ)": 0.65, "rev-vdW-DF2": 0.49, "RPBE": 1.1, "ωB97M-V on a cluster": 0.61}}, {"quantity": "reverse barrier", "definition": "The energy of saddle 1 less that of the path's end. It's the largest such rise on the way back from the path's end.", "eV": {"r²SCAN+rVV10": 0.58, "HSE06-D3(BJ)": 0.61, "rev-vdW-DF2": 0.53, "RPBE": 0.8, "ωB97M-V on a cluster": 0.65}}, {"quantity": "adsorption energy"}, {"quantity": "reaction energy", "definition": "The energy of the path's end less that of the reactants apart. It's negative where the step releases energy. The product is the minimum in which this path ends, and may not be the lowest.", "eV": {"r²SCAN+rVV10": -0.16, "HSE06-D3(BJ)": 0.04, "rev-vdW-DF2": -0.04, "RPBE": 0.3, "ωB97M-V on a cluster": -0.04}}, {"quantity": "reaction energy to the lowest product found", "definition": "The same equation's energy, to the lowest product of a separate search over sites and conformers, which a learned potential proposed and DFT relaxed. No path to that product was calculated. This case's series take this value. Its route or site: directly. In it Si72 is bonded to O91, F96, O60 and O70; O93 is bonded to H97 and Si74; F96 is bonded to Si72; H97 is bonded to O93.", "eV": {"r²SCAN+rVV10": -2.32, "HSE06-D3(BJ)": -2.21, "rev-vdW-DF2": -1.98, "RPBE": -1.68}, "agreement": "The slab's 3 methods with dispersion agree on the sign, and span 0.34 eV, or 15% of r²SCAN+rVV10's value. RPBE, without dispersion, has the same sign as r²SCAN+rVV10."}], "states": {"about": "All of these are r²SCAN+rVV10's, unless a key names another method. An atom's number is its place in the cell, and a bonded neighbour is any atom within about 1.3 times the sum of the covalent radii, which at a saddle can be a mere contact. Energies count from the surface before the step, with any arriving gas far away. An imaginary wavenumber is from DFT's curvature along a direction that the optimiser's model gave, so its size is roughly a lower limit. Stiff vibrations are the harmonic ones above 1300 cm⁻¹, of the atoms around the reacting bonds alone. A slab's gap and edges are those of the whole thin slab at its k-points, surface states and underside included, so they aren't the material's own. Where a molecule has no bound empty level, its LUMO is a state of its box. The dipole is the whole cell's, and is positive where its positive end is on top. Bader's charges are from VASP's smooth valence density, in basins that critic2 found, and in tests lay up to 0.23 e from those of our DFT code (about 6% of Si's, and 10% of H's). ", "in_order": [{"state": "the surface before the step", "is": "a minimum", "lengths_Å": {"Si72–O60": 1.64}, "stiff_vibrations_per_cm": [3860], "bonded_neighbours_Å": {"O60": "Si46 1.62, Si72 1.64", "Si72": "O91 1.62, O60 1.64, O70 1.64, O93 1.66"}, "bader_charges_e": {"O60": -1.62, "Si72": 3.25}, "gap_eV": {"r²SCAN+rVV10": 5.79, "HSE06-D3(BJ)": 6.9}, "band_edges_from_the_vacuum_eV": {"r²SCAN+rVV10": {"highest_filled": -8.0, "lowest_empty": -2.21}, "HSE06-D3(BJ)": {"highest_filled": -8.95, "lowest_empty": -2.05}}, "dipole_e_Å": -0.42, "angles_deg": {"Si72–O60–Si46": 143}}, {"state": "the arriving gas", "is": "a molecule of HF", "lengths_Å": {"F96–H97": 0.92}, "stiff_vibrations_per_cm": [4055], "bonded_neighbours_Å": {"F96": "H97 0.92", "H97": "F96 0.92"}, "bader_charges_e": {"F96": -0.77, "H97": 0.77}, "homo_lumo_gap_eV": {"r²SCAN+rVV10": 9.72, "HSE06-D3(BJ)": 10.73}}, {"state": "the adsorbed complex", "is": "a minimum off the path, the lowest that was found with the gas whole, which may lie at another site", "energy_eV": -0.65, "lengths_Å": {"F96–H97": 0.96, "H97–O78": 1.62, "F96–H95": 1.76}, "stiff_vibrations_per_cm": [3297, 3860], "bonded_neighbours_Å": {"O78": "Si74 1.64, Si71 1.72", "H95": "O94 0.97", "F96": "H97 0.96", "H97": "F96 0.96"}, "bader_charges_e": {"O78": -1.6, "H95": 0.71, "F96": -0.81, "H97": 0.77, "sum over the atoms from the gas": -0.04}, "gap_eV": {"r²SCAN+rVV10": 5.78, "HSE06-D3(BJ)": 6.91}, "dipole_e_Å": -0.77, "other_bonds_since_the_reactants": "O50–Si71 formed"}, {"state": "the path's start", "is": "a minimum", "energy_eV": -0.32, "lengths_Å": {"Si72–F96": 2.83, "O60–H97": 2.98, "F96–H97": 0.96, "Si72–O60": 1.65}}, {"state": "saddle 1", "is": "a saddle", "energy_eV": 0.41, "lengths_Å": {"Si72–F96": 1.98, "O60–H97": 1.19, "F96–H97": 1.2, "Si72–O60": 1.8}, "angles_deg": {"H97–F96–Si72": 74, "O60–Si72–F96": 70, "F96–H97–O60": 133, "Si72–O60–H97": 82}, "imaginary_wavenumber_per_cm": 743, "stiff_vibrations_per_cm": [1849, 3852], "bonded_neighbours_Å": {"O60": "H97 1.19, Si46 1.66, Si72 1.80", "Si72": "O91 1.63, O70 1.67, O93 1.68, O60 1.80, F96 1.98", "F96": "H97 1.20, Si72 1.98", "H97": "O60 1.19, F96 1.20"}, "bader_charges_e": {"O60": -1.56, "Si72": 3.24, "F96": -0.81, "H97": 0.69, "sum over the atoms from the gas": -0.11}, "gap_eV": {"r²SCAN+rVV10": 5.86, "HSE06-D3(BJ)": 6.98}, "dipole_e_Å": -0.55}, {"state": "intermediate 1", "is": "a minimum", "energy_eV": -0.15, "lengths_Å": {"Si72–F96": 1.67, "O60–H97": 0.98, "F96–H97": 2.07, "Si72–O60": 2.0}}, {"state": "saddle 2", "is": "a saddle", "energy_eV": -0.13, "lengths_Å": {"Si72–F96": 1.64, "O60–H97": 0.98, "F96–H97": 2.08, "Si72–O60": 2.31}, "angles_deg": {"H97–F96–Si72": 90, "O60–Si72–F96": 73, "F96–H97–O60": 97, "Si72–O60–H97": 99}, "stiff_vibrations_per_cm": [3555, 3832], "bonded_neighbours_Å": {"O60": "H97 0.98, Si46 1.64", "Si72": "O91 1.63, O70 1.68, O93 1.69, F96 1.64", "F96": "Si72 1.64", "H97": "O60 0.98"}, "bader_charges_e": {"O60": -1.51, "Si72": 3.22, "F96": -0.86, "H97": 0.71, "sum over the atoms from the gas": -0.15}, "gap_eV": {"r²SCAN+rVV10": 5.9, "HSE06-D3(BJ)": 7.03}, "dipole_e_Å": -0.57}, {"state": "the path's end", "is": "a minimum", "energy_eV": -0.16, "lengths_Å": {"Si72–F96": 1.61, "O60–H97": 0.97, "F96–H97": 2.04, "Si72–O60": 2.74}, "stiff_vibrations_per_cm": [3667, 3847], "bonded_neighbours_Å": {"O60": "H97 0.97, Si46 1.61", "Si72": "F96 1.61, O91 1.61, O93 1.66, O70 1.67", "F96": "Si72 1.61", "H97": "O60 0.97"}, "bader_charges_e": {"O60": -1.48, "Si72": 3.23, "F96": -0.86, "H97": 0.68, "sum over the atoms from the gas": -0.18}, "gap_eV": {"r²SCAN+rVV10": 5.91, "HSE06-D3(BJ)": 7.02}, "dipole_e_Å": -0.38}]}, "structures": {"about": "Positions in Å of the reacting groups and the atoms that hold them, with the vacuum along +z. The minima and saddles are r²SCAN+rVV10's. The slab is periodic in its plane, so two bonded atoms may be printed a cell apart.", "the path's start": "Si46 7.75 7.01 12.02; O60 8.11 5.91 13.15; O70 9.76 6.34 15.16; Si72 8.27 5.72 14.78; O91 7.18 6.61 15.58; O93 7.88 4.19 15.30; F96 10.36 4.05 13.87; H97 10.84 4.74 13.41", "saddle 1": "Si46 7.75 7.04 11.98; O60 8.18 5.87 13.07; O70 9.82 6.36 15.27; Si72 8.42 5.57 14.84; O91 7.29 6.58 15.45; O93 7.76 4.14 15.41; F96 9.64 4.41 13.80; H97 9.04 5.06 12.99", "saddle 2": "Si46 7.75 7.05 11.94; O60 8.21 5.79 12.88; O70 10.03 6.13 15.55; Si72 8.71 5.22 15.06; O91 7.53 6.32 15.35; O93 7.85 3.90 15.68; F96 9.63 4.27 14.10; H97 8.76 5.13 12.42", "the path's end": "Si46 7.71 7.06 11.91; O60 8.07 5.77 12.80; O70 10.33 5.82 15.85; Si72 8.94 5.07 15.30; O91 7.84 6.24 15.46; O93 8.04 3.77 15.83; F96 9.65 4.34 14.05; H97 8.71 5.15 12.42"}, "run_times": ["search for the lowest product with the learned potential PET-MAD and D3(BJ) (97 atoms): 610 s on 16 vCPUs (AMD EPYC).", "search for the step's paths with the learned potential PET-MAD and D3(BJ) (97 atoms): 3,495 s on 16 vCPUs (AMD EPYC).", "starts for a second search with the learned potential PET-MAD and D3(BJ) (97 atoms): 422 s on 8 vCPUs (AMD EPYC).", "searches for saddles and their ends with a learned potential, and not DFT (97 atoms): 124 s on one shared H100.", "single points on a second search's paths with the learned potential PET-MAD and D3(BJ) (97 atoms): 112 s on 4 vCPUs (AMD EPYC).", "first guesses at the step's saddles with the learned potential PET-MAD and D3(BJ) (97 atoms): 300 s on 16 vCPUs (Intel Xeon).", "relaxations with a learned potential, and not DFT (97 atoms): 38 s on one shared H100.", "checks of the proposed structures with the learned potential PET-MAD and D3(BJ) (97 atoms): 22 s on 8 vCPUs (AMD EPYC).", "search for adsorbed complexes with the learned potential PET-MAD and D3(BJ) (97 atoms): 738 s on 16 vCPUs (AMD EPYC).", "single points of a molecule or a capped cluster in HSE06-D3(BJ), ωB97M-V, r²SCAN+rVV10, in a triple-zeta basis, in PySCF, 5 runs (30 to 32 atoms): 316 to 441 s each on 16 vCPUs (AMD EPYC, Intel Xeon).", "single points of a molecule or a capped cluster in HSE06-D3(BJ), ωB97M-V, r²SCAN+rVV10, in a triple-zeta basis, in PySCF (2 atoms): 10 s on 8 vCPUs (AMD EPYC)."]}